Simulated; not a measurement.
{"formula": "SrCa3Ge2", "space_group": "Pmc2_1", "property": "point defect", "of": {"defect": "Li on Ca's site", "site": ["Ca", "2b", 0.5, 0.1798, 0.6684]}, "method": {"name": "r²SCAN supercell at one k-point, searched from several starting structures in PBEsol, corrected for its size, and set against HSE06's band edges", "program": "VASP 6.6.1, with our DFT code for the band edges and the permittivity, and pydefect 0.10.1 for the correction", "known_error": "Twenty-four acceptors' levels were 0.26 eV from measured ones on average, and mostly too deep; formation energies were 0.5 eV off for Schottky and Frenkel pairs, nearly all in halides, and a like calculation of neutral oxygen vacancies was 0.8 eV off."}, "notes": ["Only the nearest neighbours are listed, so longer bonds may be left out."], "structure": {"cell": {"a": 4.894, "b": 9.051, "c": 7.909}, "sites": [["Sr", "2a", 0, 0.071, 0], ["Ca", "2a", 0, 0.33, 0.3693], ["Ca", "2b", 0.5, 0.1798, 0.6684], ["Ca", "2b", 0.5, 0.4262, 0.0429], ["Ge", "2a", 0, 0.3563, 0.7557], ["Ge", "2b", 0.5, 0.1489, 0.2795]], "relaxed_in": "r²SCAN", "starting_structure": "a calculated one from the Alexandria database"}, "values": {"host_band_gap_eV": 0.82, "stable_charges": [0, -1], "transition_levels": [{"charges": "0/-1", "above_valence_band_eV": 0.01, "below_conduction_band_eV": 0.81, "kind": "shallow acceptor"}], "formation_energy_with_fermi_level_at_valence_band_top_eV": {"0": 0.58, "-1": 0.59}, "formation_energy_with_fermi_level_in_mid_gap_eV": 0.18, "growth_for_these_energies": {"favours_the_defect": "most", "chemical_potentials_from_elements_at_0_K_eV": {"Li": -0.27, "Ca": -0.64}, "in_equilibrium_with": ["the phases into which the crystal would decompose, in its place", "solid Ca₂Ge from the Materials Project", "solid LiCa₃Ge₃ from our own calculations", "solid Li₂CaGe from OQMD"]}}, "ground_state": {"method": "r²SCAN", "program": "our DFT code", "energy_above_hull_meV_per_atom": 6, "magnetic_order": "none"}, "notes_on_the_results": {"notes": ["Charges from +1 to −1 were calculated, in a supercell of 48 atoms whose images lie 12.0 Å apart. There, at one mean-value k-point, away from Γ, VASP relaxed ten defect structures with PBEsol, and then, with r²SCAN, the best at each charge that the defect held. A relaxation stops, often at its first step in the second functional, once it is predicted to gain under 4 meV more in the first or 8 meV in the second, and that gain is counted. One that runs out of steps may have up to 50 meV left. The size correction (after Kumagai and Oba) uses a static permittivity of 23 to 26 by axis. Of three sites it is on the one that is lowest at a charge of −1, by 0.08 and 0.31 eV in PBEsol. Its other charges were started only there, and on another site its levels may differ.", "Aligned by the mean electrostatic potential, HSE06's valence-band top lies 0.09 eV below r²SCAN's, and its conduction-band bottom 0.04 eV above r²SCAN's, whose gap is 0.69 eV with the supercell's settings. Unless it is said below, a deep level stays put while those edges move, so its depth changes by that edge's shift.", "The level (0/−1) is shallow: no deeper state of its hole was found by a search that began in PBEsol, and a hydrogen-like model with a calculated band mass of 0.46 free-electron masses binds it by roughly 0.01 eV.", "At a charge of −1, it has 4 Ge at 2.92 to 3.33 Å, 4 Ca at 3.41 to 3.55 Å and 2 Sr at 3.48 Å, where Ca had 4 Ge at 3.00 to 3.10 Å, 2 Sr at 3.59 Å and 2 Ca at 3.67 to 3.71 Å.", "These energies put the crystal 6 meV per atom above its competing phases of other formulas, which is within the functional's error, so it is taken as level with them, which narrows the chemical potentials' range or fixes them.", "With the Fermi level less than 0.23 eV below the conduction-band bottom its energy is below zero, so it would form until it had pushed the Fermi level back.", "The remaining notes are on the crystal's structure and ground state.", "At its size, the gap in r²SCAN is typically 20 to 40% too narrow, by our tests, and can be under half the real one."]}, "run_times": {"this_property": ["Our DFT code, r²SCAN single point (12 atoms, 45 k-points): 31 s on 4 vCPUs (Intel Xeon).", "Our DFT code, HSE06 single point with band energies (12 atoms, 54 k-points, bands at 2 k-points): 3.1 min on 16 vCPUs (AMD EPYC).", "Our DFT code, r²SCAN single point with band energies (12 atoms, 72 k-points, bands at 4 k-points): 28 s on 4 vCPUs (Intel Xeon).", "Our DFT code, r²SCAN DFPT Γ-point phonons, permittivity and Born charges with their ground state (12 atoms, 108 k-points, further k-points of its own for the field's response): 2.1 min on 16 vCPUs (AMD EPYC).", "pydefect, finite-size charge corrections, 9 runs: 2 to 3 s each on 4 vCPUs (AMD EPYC), summing to 23 s.", "Its runs, timed or not, include those on the perfect crystal, and any on an element, but not those behind its hull of competing phases."]}}